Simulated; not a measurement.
{"series": "Ions by the loss of X from GaHX2, in the gas", "what_changes": "the ligand X", "about": "These values are gathered from the members' own records, and the series may have further members that aren't given here. A pair of members is compared in the methods that have both. The methods disagree on it if two put it in opposite orders, each by more than any stated margin, and it's otherwise too close to tell if one is within that margin. Signs are counted likewise. A percentage is null where the mean size is within the margin. Agreement between methods doesn't show that they're right.", "quantities": [{"quantity": "the threshold at 0 K of dissociative attachment, with the electron on what is lost, in eV", "methods_and_checks": ["A threshold is the least energy that an electron has to bring for the parts at rest, with no barrier or resonance calculated, and a negative one means that the step gives out energy. Single points in PySCF, in a triple-zeta basis with diffuse functions (quadruple zeta for CCSD(T)), on ωB97X-D3(BJ) structures, with a shared spin–orbit shift and, unless the value is vertical, zero-point energy. A member may never have been made. Each ion has the lowest form that any start reached. Other isomers weren't searched for, and may lie lower. Thresholds of attachment aren't checked against measurements."], "members": [{"member": "e⁻ + GaHMe2 → GaHMe + CH3⁻ (X = Me)", "ωB97M-V": 3.18, "PBE0-D3(BJ)": 3.21, "r²SCAN-D4": 3.11, "B2GP-PLYP-D3(BJ)": 3.24, "CCSD(T)": 3.2}, {"member": "e⁻ + GaHEt2 → GaHEt + C2H5⁻ (X = Et)", "ωB97M-V": 3.22, "PBE0-D3(BJ)": 3.25, "r²SCAN-D4": 3.16, "B2GP-PLYP-D3(BJ)": 3.29, "CCSD(T)": 3.27}, {"member": "e⁻ + GaHF2 → GaHF + F⁻ (X = F)", "ωB97M-V": 2.07, "PBE0-D3(BJ)": 2.05, "r²SCAN-D4": 2.08, "B2GP-PLYP-D3(BJ)": 2.11, "CCSD(T)": 2.2}, {"member": "e⁻ + GaHCl2 → GaHCl + Cl⁻ (X = Cl)", "ωB97M-V": 0.74, "PBE0-D3(BJ)": 0.75, "r²SCAN-D4": 0.72, "B2GP-PLYP-D3(BJ)": 0.8, "CCSD(T)": 0.83}, {"member": "e⁻ + GaHBr2 → GaHBr + Br⁻ (X = Br)", "ωB97M-V": 0.41, "PBE0-D3(BJ)": 0.43, "r²SCAN-D4": 0.38, "B2GP-PLYP-D3(BJ)": 0.49, "CCSD(T)": 0.48}, {"member": "e⁻ + GaHI2 → GaHI + I⁻ (X = I)", "ωB97M-V": 0.01, "PBE0-D3(BJ)": 0.06, "r²SCAN-D4": -0.01, "B2GP-PLYP-D3(BJ)": 0.15, "CCSD(T)": 0.07}, {"member": "e⁻ + GaH(NH2)2 → GaH(NH2) + NH2⁻ (X = NH2, amido)", "ωB97M-V": 3.2, "PBE0-D3(BJ)": 3.21, "r²SCAN-D4": 3.12, "B2GP-PLYP-D3(BJ)": 3.23, "CCSD(T)": 3.21}, {"member": "e⁻ + GaH(NMe2)2 → GaH(NMe2) + NMe2⁻ (X = NMe2, dimethylamido)", "ωB97M-V": 2.72, "PBE0-D3(BJ)": 2.64, "r²SCAN-D4": 2.52, "B2GP-PLYP-D3(BJ)": 2.78, "CCSD(T)": 2.81}, {"member": "e⁻ + GaH(OH)2 → GaH(OH) + OH⁻ (X = OH, hydroxo)", "ωB97M-V": 2.73, "PBE0-D3(BJ)": 2.73, "r²SCAN-D4": 2.69, "B2GP-PLYP-D3(BJ)": 2.75, "CCSD(T)": 2.79}, {"member": "e⁻ + GaH(OMe)2 → GaH(OMe) + OCH3⁻ (X = OMe, methoxo)", "ωB97M-V": 2.34, "PBE0-D3(BJ)": 2.25, "r²SCAN-D4": 2.21, "B2GP-PLYP-D3(BJ)": 2.42, "CCSD(T)": 2.46}], "agreement": {"margin": 0.05, "all methods": {"on_each_member's_sign": {"agree": 9, "disagree": 0, "too_close_to_tell": 1}, "on_each_pair's_order": {"agree": 41, "disagree": 0, "too_close_to_tell": 4}}, "PBE0-D3(BJ) against ωB97M-V": {"on_each_member's_sign": {"agree": 9, "disagree": 0, "too_close_to_tell": 1}, "on_each_pair's_order": {"agree": 41, "disagree": 0, "too_close_to_tell": 4}, "mean_difference": -0.004, "mean_absolute_difference_as_percent_of_the_mean_size": 1.6, "mean_absolute_difference_in_changes_between_members_as_percent_of_their_mean_size": 3.7}, "r²SCAN-D4 against ωB97M-V": {"on_each_member's_sign": {"agree": 9, "disagree": 0, "too_close_to_tell": 1}, "on_each_pair's_order": {"agree": 41, "disagree": 0, "too_close_to_tell": 4}, "mean_difference": -0.064, "mean_absolute_difference_as_percent_of_the_mean_size": 3.2, "mean_absolute_difference_in_changes_between_members_as_percent_of_their_mean_size": 4.9}, "B2GP-PLYP-D3(BJ) against ωB97M-V": {"on_each_member's_sign": {"agree": 9, "disagree": 0, "too_close_to_tell": 1}, "on_each_pair's_order": {"agree": 41, "disagree": 0, "too_close_to_tell": 4}, "mean_difference": 0.064, "mean_absolute_difference_as_percent_of_the_mean_size": 3.1, "mean_absolute_difference_in_changes_between_members_as_percent_of_their_mean_size": 2.6}, "CCSD(T) against ωB97M-V": {"on_each_member's_sign": {"agree": 9, "disagree": 0, "too_close_to_tell": 1}, "on_each_pair's_order": {"agree": 41, "disagree": 0, "too_close_to_tell": 4}, "mean_difference": 0.07, "mean_absolute_difference_as_percent_of_the_mean_size": 3.4, "mean_absolute_difference_in_changes_between_members_as_percent_of_their_mean_size": 3.3}}}, {"quantity": "the threshold at 0 K of dissociative ionisation, in eV", "methods_and_checks": ["A threshold is the least energy that an electron has to bring for the parts at rest, with no barrier or resonance calculated, and a negative one means that the step gives out energy. Single points in PySCF, in a triple-zeta basis with diffuse functions (quadruple zeta for CCSD(T)), on ωB97X-D3(BJ) structures, with a shared spin–orbit shift and, unless the value is vertical, zero-point energy. A member may never have been made. Each ion has the lowest form that any start reached. Other isomers weren't searched for, and may lie lower. The check that follows covers only the members that are marked as within it. On 16 measured thresholds of dissociative ionisation (of halomethanes, three hydrides and three carbonyls), ωB97M-V is off by a mean of 0.25 eV (2.1%), which passes the limit of 3% that was set beforehand, as do its trends."], "members": [{"member": "e⁻ + GaHMe2 → GaHMe⁺ + CH3 + 2 e⁻ (X = Me)", "ωB97M-V": 9.62, "PBE0-D3(BJ)": 9.57, "r²SCAN-D4": 9.52, "B2GP-PLYP-D3(BJ)": 9.56, "CCSD(T)": 9.69}, {"member": "e⁻ + GaHEt2 → GaHEt⁺ + C2H5 + 2 e⁻ (X = Et)", "ωB97M-V": 9.27, "PBE0-D3(BJ)": 9.19, "r²SCAN-D4": 9.15, "B2GP-PLYP-D3(BJ)": 9.23, "CCSD(T)": 9.39}, {"member": "e⁻ + GaHF2 → GaHF⁺ + F + 2 e⁻ (X = F)", "ωB97M-V": 13.32, "PBE0-D3(BJ)": 13.26, "r²SCAN-D4": 13.45, "B2GP-PLYP-D3(BJ)": 13.37, "CCSD(T)": 13.47}, {"member": "e⁻ + GaHCl2 → GaHCl⁺ + Cl + 2 e⁻ (X = Cl)", "ωB97M-V": 11.83, "PBE0-D3(BJ)": 11.85, "r²SCAN-D4": 11.96, "B2GP-PLYP-D3(BJ)": 11.81, "CCSD(T)": 11.88}, {"member": "e⁻ + GaHBr2 → GaHBr⁺ + Br + 2 e⁻ (X = Br)", "ωB97M-V": 11.01, "PBE0-D3(BJ)": 11.12, "r²SCAN-D4": 11.24, "B2GP-PLYP-D3(BJ)": 11.08, "CCSD(T)": 11.12}, {"member": "e⁻ + GaHI2 → GaHI⁺ + I + 2 e⁻ (X = I)", "ωB97M-V": 10.12, "PBE0-D3(BJ)": 10.25, "r²SCAN-D4": 10.31, "B2GP-PLYP-D3(BJ)": 10.19, "CCSD(T)": 10.16}, {"member": "e⁻ + GaH(NH2)2 → GaH(NH2)⁺ + NH2 + 2 e⁻ (X = NH2, amido)", "ωB97M-V": 10.62, "PBE0-D3(BJ)": 10.56, "r²SCAN-D4": 10.58, "B2GP-PLYP-D3(BJ)": 10.63, "CCSD(T)": 10.75}, {"member": "e⁻ + GaH(NMe2)2 → GaH(NMe2)⁺ + NMe2 + 2 e⁻ (X = NMe2, dimethylamido)", "ωB97M-V": 9.72, "PBE0-D3(BJ)": 9.62, "r²SCAN-D4": 9.6, "B2GP-PLYP-D3(BJ)": 9.75, "CCSD(T)": 9.88}, {"member": "e⁻ + GaH(OH)2 → GaH(OH)⁺ + OH + 2 e⁻ (X = OH, hydroxo)", "ωB97M-V": 11.67, "PBE0-D3(BJ)": 11.61, "r²SCAN-D4": 11.72, "B2GP-PLYP-D3(BJ)": 11.72, "CCSD(T)": 11.84}, {"member": "e⁻ + GaH(OMe)2 → GaH(OMe)⁺ + OCH3 + 2 e⁻ (X = OMe, methoxo)", "ωB97M-V": 10.86, "PBE0-D3(BJ)": 10.75, "r²SCAN-D4": 10.82, "B2GP-PLYP-D3(BJ)": 10.93, "CCSD(T)": 11.07}], "agreement": {"margin": 0.05, "all methods": {"on_each_member's_sign": {"agree": 10, "disagree": 0}, "on_each_pair's_order": {"agree": 42, "disagree": 0, "too_close_to_tell": 3}}, "PBE0-D3(BJ) against ωB97M-V": {"on_each_member's_sign": {"agree": 10, "disagree": 0}, "on_each_pair's_order": {"agree": 44, "disagree": 0, "too_close_to_tell": 1}, "mean_difference": -0.026, "mean_absolute_difference_as_percent_of_the_mean_size": 0.7, "mean_absolute_difference_in_changes_between_members_as_percent_of_their_mean_size": 6.4}, "r²SCAN-D4 against ωB97M-V": {"on_each_member's_sign": {"agree": 10, "disagree": 0}, "on_each_pair's_order": {"agree": 45, "disagree": 0}, "mean_difference": 0.031, "mean_absolute_difference_as_percent_of_the_mean_size": 1.1, "mean_absolute_difference_in_changes_between_members_as_percent_of_their_mean_size": 10.9}, "B2GP-PLYP-D3(BJ) against ωB97M-V": {"on_each_member's_sign": {"agree": 10, "disagree": 0}, "on_each_pair's_order": {"agree": 45, "disagree": 0}, "mean_difference": 0.023, "mean_absolute_difference_as_percent_of_the_mean_size": 0.4, "mean_absolute_difference_in_changes_between_members_as_percent_of_their_mean_size": 3.9}, "CCSD(T) against ωB97M-V": {"on_each_member's_sign": {"agree": 10, "disagree": 0}, "on_each_pair's_order": {"agree": 43, "disagree": 0, "too_close_to_tell": 2}, "mean_difference": 0.121, "mean_absolute_difference_as_percent_of_the_mean_size": 1.1, "mean_absolute_difference_in_changes_between_members_as_percent_of_their_mean_size": 4.6}}}, {"quantity": "the threshold at 0 K of dissociative attachment, with the electron on what remains, in eV", "methods_and_checks": ["A threshold is the least energy that an electron has to bring for the parts at rest, with no barrier or resonance calculated, and a negative one means that the step gives out energy. Single points in PySCF, in a triple-zeta basis with diffuse functions (quadruple zeta for CCSD(T)), on ωB97X-D3(BJ) structures, with a shared spin–orbit shift and, unless the value is vertical, zero-point energy. A member may never have been made. Each ion has the lowest form that any start reached. Other isomers weren't searched for, and may lie lower. Thresholds of attachment aren't checked against measurements."], "members": [{"member": "e⁻ + GaHMe2 → GaHMe⁻ + CH3 (X = Me)", "ωB97M-V": 2.2, "PBE0-D3(BJ)": 2.18, "r²SCAN-D4": 2.04, "B2GP-PLYP-D3(BJ)": 2.23, "CCSD(T)": 2.19}, {"member": "e⁻ + GaHEt2 → GaHEt⁻ + C2H5 (X = Et)", "ωB97M-V": 1.9, "PBE0-D3(BJ)": 1.87, "r²SCAN-D4": 1.73, "B2GP-PLYP-D3(BJ)": 1.95, "CCSD(T)": 1.93}, {"member": "e⁻ + GaHF2 → GaHF⁻ + F (X = F)", "ωB97M-V": 3.67, "PBE0-D3(BJ)": 3.63, "r²SCAN-D4": 3.77, "B2GP-PLYP-D3(BJ)": 3.82, "CCSD(T)": 3.81}, {"member": "e⁻ + GaHCl2 → GaHCl⁻ + Cl (X = Cl)", "ωB97M-V": 2.33, "PBE0-D3(BJ)": 2.39, "r²SCAN-D4": 2.45, "B2GP-PLYP-D3(BJ)": 2.42, "CCSD(T)": 2.37}, {"member": "e⁻ + GaHBr2 → GaHBr⁻ + Br (X = Br)", "ωB97M-V": 1.55, "PBE0-D3(BJ)": 1.72, "r²SCAN-D4": 1.78, "B2GP-PLYP-D3(BJ)": 1.74, "CCSD(T)": 1.64}, {"member": "e⁻ + GaHI2 → GaHI⁻ + I (X = I)", "ωB97M-V": 0.71, "PBE0-D3(BJ)": 0.93, "r²SCAN-D4": 0.94, "B2GP-PLYP-D3(BJ)": 0.96, "CCSD(T)": 0.79}, {"member": "e⁻ + GaH(NH2)2 → GaH(NH2)⁻ + NH2 (X = NH2, amido)", "ωB97M-V": 2.66, "PBE0-D3(BJ)": 2.63, "r²SCAN-D4": 2.54, "B2GP-PLYP-D3(BJ)": 2.75, "CCSD(T)": 2.72}, {"member": "e⁻ + GaH(NMe2)2 → GaH(NMe2)⁻ + NMe2 (X = NMe2, dimethylamido)", "ωB97M-V": 1.82, "PBE0-D3(BJ)": 1.78, "r²SCAN-D4": 1.67, "B2GP-PLYP-D3(BJ)": 2.01, "CCSD(T)": 1.99}, {"member": "e⁻ + GaH(OH)2 → GaH(OH)⁻ + OH (X = OH, hydroxo)", "ωB97M-V": 2.99, "PBE0-D3(BJ)": 2.97, "r²SCAN-D4": 3.0, "B2GP-PLYP-D3(BJ)": 3.16, "CCSD(T)": 3.13}, {"member": "e⁻ + GaH(OMe)2 → GaH(OMe)⁻ + OCH3 (X = OMe, methoxo)", "ωB97M-V": 2.25, "PBE0-D3(BJ)": 2.18, "r²SCAN-D4": 2.19, "B2GP-PLYP-D3(BJ)": 2.5, "CCSD(T)": 2.47}], "agreement": {"margin": 0.05, "all methods": {"on_each_member's_sign": {"agree": 10, "disagree": 0}, "on_each_pair's_order": {"agree": 40, "disagree": 3, "too_close_to_tell": 2}}, "PBE0-D3(BJ) against ωB97M-V": {"on_each_member's_sign": {"agree": 10, "disagree": 0}, "on_each_pair's_order": {"agree": 44, "disagree": 0, "too_close_to_tell": 1}, "mean_difference": 0.02, "mean_absolute_difference_as_percent_of_the_mean_size": 3.2, "mean_absolute_difference_in_changes_between_members_as_percent_of_their_mean_size": 10.9}, "r²SCAN-D4 against ωB97M-V": {"on_each_member's_sign": {"agree": 10, "disagree": 0}, "on_each_pair's_order": {"agree": 42, "disagree": 1, "too_close_to_tell": 2}, "mean_difference": 0.003, "mean_absolute_difference_as_percent_of_the_mean_size": 6.1, "mean_absolute_difference_in_changes_between_members_as_percent_of_their_mean_size": 19.9}, "B2GP-PLYP-D3(BJ) against ωB97M-V": {"on_each_member's_sign": {"agree": 10, "disagree": 0}, "on_each_pair's_order": {"agree": 42, "disagree": 2, "too_close_to_tell": 1}, "mean_difference": 0.146, "mean_absolute_difference_as_percent_of_the_mean_size": 6.6, "mean_absolute_difference_in_changes_between_members_as_percent_of_their_mean_size": 9.9}, "CCSD(T) against ωB97M-V": {"on_each_member's_sign": {"agree": 10, "disagree": 0}, "on_each_pair's_order": {"agree": 42, "disagree": 2, "too_close_to_tell": 1}, "mean_difference": 0.096, "mean_absolute_difference_as_percent_of_the_mean_size": 4.4, "mean_absolute_difference_in_changes_between_members_as_percent_of_their_mean_size": 9.0}}}]}